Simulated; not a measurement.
{"formula": "HfTi2Ni3PdAs4", "space_group": "Pm", "property": "electric field gradients and quadrupole couplings", "method": {"name": "r²SCAN", "program": "our DFT code", "known_error": "In our tests on 74 crystals, 83 quadrupole couplings of various elements lay typically 10% from the measured ones, and within 25% four times in five, though small ones can be far off."}, "notes": ["The gradients are for atoms at rest. Vzz is the tensor's principal value of largest size. A coupling is the size of eQVzz/h, for the isotope's tabulated quadrupole moment Q (Stone, IAEA, INDC(NDS)-0833, 2021). A site's number counts its element's sites in the structure's order.", "Spin–orbit coupling is left out, which can move the gradients at and beside Hf. In our tests it moved some heavy elements' by next to nothing, and Bi's in Bi₂Se₃ by over half."], "caution": "Some of these results are doubtful; see the notes after them.", "structure": {"cell": {"a": 6.291, "b": 3.716, "c": 7.29, "beta": 91.3}, "sites": [["Hf", "1a", 0, 0, 0], ["Ti", "1a", 0.4968, 0, 0.8665], ["Ti", "1b", 0.0711, 0.5, 0.3671], ["Ni", "1a", 0.3904, 0, 0.246], ["Ni", "1b", 0.1794, 0.5, 0.7449], ["Ni", "1b", 0.677, 0.5, 0.1258], ["Pd", "1a", 0.9098, 0, 0.6186], ["As", "1a", 0.3107, 0, 0.5581], ["As", "1a", 0.7671, 0, 0.3052], ["As", "1b", 0.3014, 0.5, 0.0623], ["As", "1b", 0.7648, 0.5, 0.8078]], "relaxed_in": "r²SCAN", "starting_structure": "a calculated one from the Open Quantum Materials Database"}, "values": {"sites": {"Hf": {"Vzz_1e21_V_per_m2": -8.17, "asymmetry": 0.24, "isotope": "177Hf", "quadrupole_coupling_size_MHz": 666, "highest_NQR_line_MHz": 142}, "Ti1": {"Vzz_1e21_V_per_m2": -1.35, "asymmetry": 0.49, "isotope": "49Ti", "quadrupole_coupling_size_MHz": 8.09, "highest_NQR_line_MHz": 1.69}, "Ti2": {"Vzz_1e21_V_per_m2": -3.01, "asymmetry": 0.9, "isotope": "49Ti", "quadrupole_coupling_size_MHz": 18.0, "highest_NQR_line_MHz": 3.51}, "Ni1": {"Vzz_1e21_V_per_m2": -1.19, "asymmetry": 0.3, "isotope": "61Ni", "quadrupole_coupling_size_MHz": 4.65, "highest_NQR_line_MHz": 2.36}, "Ni2": {"Vzz_1e21_V_per_m2": 3.77, "asymmetry": 0.42, "isotope": "61Ni", "quadrupole_coupling_size_MHz": 14.8, "highest_NQR_line_MHz": 7.59}, "Ni3": {"Vzz_1e21_V_per_m2": -0.65, "asymmetry": 0.93, "isotope": "61Ni", "quadrupole_coupling_size_MHz": 2.56, "highest_NQR_line_MHz": 1.45}, "Pd": {"Vzz_1e21_V_per_m2": null}, "As1": {"Vzz_1e21_V_per_m2": -12.9, "asymmetry": 0.94, "Vzz_axis": "towards a neighbouring Ti", "isotope": "75As", "quadrupole_coupling_size_MHz": 96.8, "highest_NQR_line_MHz": 55.1}, "As2": {"Vzz_1e21_V_per_m2": -1.39, "asymmetry": 0.94, "Vzz_axis": "along c", "isotope": "75As", "quadrupole_coupling_size_MHz": 10.4, "highest_NQR_line_MHz": 5.93}, "As3": {"Vzz_1e21_V_per_m2": 4.39, "asymmetry": 0.23, "Vzz_axis": "towards a neighbouring Ni", "isotope": "75As", "quadrupole_coupling_size_MHz": 33.0, "highest_NQR_line_MHz": 16.6}, "As4": {"Vzz_1e21_V_per_m2": 10.6, "asymmetry": 0.08, "Vzz_axis": "at 13° to its shortest bond (to Ni)", "isotope": "75As", "quadrupole_coupling_size_MHz": 79.8, "highest_NQR_line_MHz": 39.9}}}, "ground_state": {"method": "r²SCAN", "program": "our DFT code", "energy_above_hull_meV_per_atom": 37, "magnetic_order": "none"}, "notes_on_the_results": {"notes": ["In 10²¹ V/m², Vzz comes out as −4.48 (asymmetry 0.18) at Pd. That isn't given as a value, since it's what is left of large parts that cancel, on which our codes have disagreed.", "By Löwdin's projections, As1's p orbital along the axis of Vzz holds 1.37 electrons, and the two across it 1.24 each on average; As3's p orbital along the axis of Vzz holds 1.32 electrons, and the two across it 1.33 each on average; As4's p orbital along the axis of Vzz holds 1.23 electrons, and the two across it 1.32 each on average. These counts move charge from anions to cations, so they compare only between sites with like neighbours, and to about 0.03 electron. In our tests an imbalance of under 0.2 electron followed the gradient poorly.", "The gradient at Ni1, Ni2 and Ni3 is less sure than the known error says. In our repeats of gradients over 0.3 × 10²¹ V/m² that passed our other checks, our DFT code's and VASP's sizes differed by over a quarter at 17 of 48 sites of Ni and 12 of 44 of Ir, against 4% of all others.", "At Hf, Ti1, Ti2, Ni1, Ni2 and Ni3, a coarser mesh of k-points may change the gradient by up to a quarter, or by 0.04 × 10²¹ V/m² where it is small.", "Where the asymmetry is near 1, Vzz's sign and axis say little."]}, "run_times": {"this_property": ["Our DFT code, r²SCAN single point with electric field gradients, 2 runs (11 atoms): 44 s (512 k-points) and 90 s (1,080 k-points) on 16 vCPUs (Intel Xeon).", "Our DFT code, r²SCAN single point (11 atoms, 512 k-points): 59 s on 16 vCPUs (Intel Xeon).", "Together these used 51 vCPU-minutes."]}}